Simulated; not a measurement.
{"formula": "Sr7Mn4O13", "space_group": "P2_1/c", "property": "magnetic ground state among collinear orders", "method": {"name": "r²SCAN+U (U = 1.7 eV on Mn)", "program": "dft", "known_error": "On oxides and halides with a U in our tests, it told rightly whether a magnet has a net moment or is an antiferromagnet in 158 of 184, missed measured ordered moments by 0.3 μB on average, and gave an order to 10 of 11 that really have none. Its competing phases and elements may have used one too. Put on one zero, their energies agreed within 0.13 meV per atom in nine of ten, but about one magnetic run in fifty ended in another state."}, "notes": ["The moments are spins alone, and a site's is that within a sphere whose radius is about 0.4 of its atom's shortest bond.", "A label such as Mn1 counts that element's sites, in the structure's order.", "In our tests on oxides, the gap in r²SCAN with a U missed measured ones by 0.5 eV on average, and was about as often too wide as too narrow."], "caution": "Some of these results are doubtful; see the notes after them.", "structure": {"cell": {"a": 6.864, "b": 9.801, "c": 10.085, "beta": 94.28}, "sites": [["Sr", "2a", 0, 0, 0], ["Sr", "4e", 0.1634, 0.1407, 0.3017], ["Sr", "4e", 0.336, 0.011, 0.6616], ["Sr", "4e", 0.4938, 0.1782, 0.0372], ["Mn", "4e", 0.0747, 0.6649, 0.9236], ["Mn", "4e", 0.2688, 0.6768, 0.7203], ["O", "2c", 0, 0, 0.5], ["O", "4e", 0.0046, 0.6064, 0.7275], ["O", "4e", 0.1608, 0.2461, 0.544], ["O", "4e", 0.1727, 0.6733, 0.3331], ["O", "4e", 0.3386, 0.5904, 0.9157], ["O", "4e", 0.3453, 0.5281, 0.6222], ["O", "4e", 0.4974, 0.2284, 0.2993]], "relaxed_in": "r²SCAN+U (U = 1.7 eV on Mn)", "starting_structure": "a calculated one from the Materials Project"}, "values": {"magnetic_order": "antiferromagnetic", "kind_of_order_is_decided_in_this_method": true, "net_moment_μB_per_formula_unit": 0.0, "site_moments_μB": {"Mn1": [3.07, -3.07], "Mn2": [3.1, -3.1], "O2": [0.09, -0.09], "O5": [0.08, -0.08]}, "list_of_orders": [{"order": "the ground state's order (spins opposed in all of the Mn1–Mn2 pairs at 2.56 Å, all of the Mn1–Mn1 pairs at 3.78 Å, none of the Mn1–Mn2 pairs at 5.70 Å and all at 5.73 Å)", "energy_meV_per_magnetic_atom": -99}, {"order": "spins opposed in all of the Mn1–Mn2 pairs at 2.56 Å, all of the Mn1–Mn1 pairs at 3.78 Å, none of the Mn1–Mn2 pairs at 5.70 Å and none at 5.73 Å", "energy_meV_per_magnetic_atom": -98}, {"order": "spins opposed in all of the Mn1–Mn2 pairs at 2.56 Å, none of the Mn1–Mn1 pairs at 3.78 Å, all of the Mn1–Mn2 pairs at 5.70 Å and none at 5.73 Å", "energy_meV_per_magnetic_atom": -86}, {"order": "parallel spins", "energy_meV_per_magnetic_atom": 0}]}, "ground_state": {"method": "r²SCAN+U", "program": "dft", "energy_above_hull_meV_per_atom": 25}, "notes_on_the_results": {"notes": ["By their coarse meshes of k-points, the list's energies can be several meV off.", "Spins are opposed in all of the Mn1–Mn2 pairs at 2.53 Å and in all at 3.54 Å. The spins form alternating (1 0 −2) layers, 1.7 to 2.5 Å apart. The pairs that O bridges at over 140° are Mn–O–Mn at 3.76 Å (180°), all opposed.", "This is the lowest state found from 52 collinear starts. The list's distances and energies, per Mn, are from rougher runs with fewer k-points, on the structure relaxed from parallel spins. With the two compared states relaxed and with the full k-points, this state lies 106 meV per Mn below parallel spins. The list leaves out further states, from −86 up.", "The electrons with a U may settle in several states, and this is the lowest that a search found in this cell."]}}